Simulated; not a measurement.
{"formula": "Bi2Ga2Al2O9", "space_group": "Pbam", "property": "dielectric response", "method": {"name": "r²SCAN perturbation theory, at 0 K", "program": "dft", "known_error": "In our tests of r²SCAN on salts of Pb or Bi, without spin–orbit coupling, no electronic permittivity under 10 was compared with a measurement."}, "notes": ["The indices and the reflectance, at normal incidence, hold well below the gap and above the vibrations, and the polarisability is by Clausius and Mossotti's relation. A single permittivity is a mean over directions, and the single index and the reflectance follow from the mean electronic permittivity. The principal indices are listed lowest first, and the birefringence is their spread.", "Tensors have x along a and y in the plane of a and b, and a Born tensor is that of the atom at its site's listed position, with a row for each direction of the field. An element's sites are numbered in the structure's order.", "The listed frequencies are harmonic, at Γ and transverse, with each degenerate set given once, and a negative one is imaginary. Stability away from Γ wasn't calculated.", "The remaining notes are on the crystal's structure and ground state.", "With spin–orbit coupling a gap in r²SCAN is usually too narrow, so it needn't be nearer the real one than the gap without."], "caution": "The crystal's structure or ground state is in some doubt; see the notes after the results.", "structure": {"cell": {"a": 7.866, "b": 8.198, "c": 5.763}, "sites": [["Bi", "4g", 0.1695, 0.3347, 0], ["Ga", "4h", 0.1527, 0.6648, 0.5], ["Al", "4e", 0, 0, 0.2578], ["O", "2d", 0, 0.5, 0.5], ["O", "4g", 0.1407, 0.0715, 0], ["O", "4h", 0.1284, 0.0893, 0.5], ["O", "8i", 0.1294, 0.8001, 0.2438]], "relaxed_in": "r²SCAN", "starting_structure": "a calculated one from the Materials Project"}, "values": {"static_permittivity": null, "electronic_permittivity": 4.16, "ionic_permittivity": null, "refractive_index": 2.04, "principal_refractive_indices": [1.996, 2.053, 2.067], "birefringence": 0.072, "reflectance_below_the_gap": 0.117, "electronic_polarisability_Å3_per_formula_unit": 22.7, "static_permittivity_tensor": null, "electronic_permittivity_tensor": [[4.22, 0, 0], [0, 4.27, 0], [0, 0, 3.98]], "born_charges_e": [{"site": "Bi", "mean": 3.96, "tensor": [[4.15, 0.76, 0], [0.95, 4.53, 0], [0, 0, 3.22]]}, {"site": "Ga", "mean": 3.03, "tensor": [[2.86, 0.25, 0], [0.06, 3.01, 0], [0, 0, 3.22]]}, {"site": "Al", "mean": 3.02, "tensor": [[3.03, -0.26, 0], [0.02, 2.92, 0], [0, 0, 3.11]]}, {"site": "O1", "mean": -2.26, "tensor": [[-2.32, -0.83, 0], [-0.69, -2.41, 0], [0, 0, -2.05]]}, {"site": "O2", "mean": -2.4, "tensor": [[-1.91, -0.07, 0], [0.42, -3.67, 0], [0, 0, -1.61]]}, {"site": "O3", "mean": -2.08, "tensor": [[-2.39, -0.31, 0], [-0.38, -1.64, 0], [0, 0, -2.19]]}, {"site": "O4", "mean": -2.21, "tensor": [[-2.29, -0.07, 0.41], [0.11, -1.97, 0.42], [0.58, 0.42, -2.36]]}], "infrared_active_frequencies_cm-1": [41, 82, 104, 118, 125, 142, 144, 152, 176, 188, 228, 238, 244, 292, 306, 310, 369, 381, 432, 433, 453, 478, 482, 489, 490, 536, 594, 601, 606, 642, 691, 702, 718, 720, 863, 868], "permittivity_that_each_adds": null, "other_optical_frequencies_cm-1": [-38, 71, 72, 93, 102, 110, 110, 131, 162, 178, 197, 214, 216, 225, 241, 243, 254, 258, 278, 307, 309, 329, 336, 358, 374, 376, 392, 399, 400, 402, 407, 471, 483, 487, 497, 506, 528, 534, 540, 566, 584, 596, 600, 619, 634, 648, 658, 736, 740, 807, 819], "highest_polar_longitudinal_frequency_cm-1": 881}, "ground_state": {"method": "r²SCAN", "program": "dft", "energy_above_hull_meV_per_atom": 0, "magnetic_order": "none"}, "notes_on_the_results": {"notes": ["The static permittivity is too unsure to count as a result. A vibration at Γ is imaginary, at 38i cm⁻¹, so in r²SCAN the crystal would distort, unless zero-point motion or heat holds it. The ions' response holds only at a minimum. Moving the atoms along the vibration at 38i cm⁻¹ would lower the space group to P2_12_12. As calculated, the static permittivity would be 13.1 along a, 17.0 along b and 53.2 along c, with a mean of 27.8.", "The lowest optical vibration's kinetic energy is 59% O and 32% Bi, and the highest one's 92% O.", "By site, the lowest vibration's kinetic energy is 55% O1 and 32% Bi.", "The structure's symmetry forbids piezoelectricity.", "The remaining notes are on the crystal's structure and ground state.", "Learned potentials relaxed some other structures of this formula and put them higher, and DFT didn't calculate them, so one may still be lower.", "Without spin–orbit coupling, a wide gap in r²SCAN of an oxide of Bi is typically within about 10% of the measured edge of absorption."]}, "run_times": {"this_property": ["r²SCAN DFPT Γ-point phonons, permittivity and Born charges with their ground state (30 atoms, 24 k-points, further k-points of its own for the field's response): 1.8 min on 16 vCPUs (Intel Xeon).", "r²SCAN DFPT Γ-point phonons with their ground state (30 atoms, 120 k-points): 3.4 min on 16 vCPUs (Intel Xeon).", "Together these used 84 vCPU-minutes."]}}